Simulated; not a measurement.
{"formula": "NaLu(SO4)2", "space_group": "P2_1/m", "property": "refractive index and optical absorption", "method": {"name": "r²SCAN by independent particles, moved to HSE06's gap, without excitons, local fields, phonons or spin–orbit coupling", "program": "dft", "known_error": "In our tests on 54 crystals with direct gaps over 1.2 eV, it missed the refractive index measured below the gap by 3% on average, while Abbe numbers were about a quarter too high, and absorption near the edge was often only half the measured."}, "notes": ["r²SCAN puts lutetium's filled 4f level too high, so it may form the valence top here or mix into it, where a real crystal's doesn't.", "The onsets share the error of HSE06's gap. In our tests on 19 crystals other than halides to which it gave over 6 eV, HSE06 missed the measured gap, mostly an edge of absorption, by 0.65 eV on average, and was usually too narrow.", "The remaining notes are on the crystal's structure and ground state.", "The gap in r²SCAN is typically 20 to 30% too narrow, by our tests."], "structure": {"cell": {"a": 4.637, "b": 6.8, "c": 9.552, "beta": 97.32}, "sites": [["Na", "2e", 0.1222, 0.25, 0.3511], ["Lu", "2e", 0.1451, 0.25, 0.8216], ["S", "2e", 0.6383, 0.25, 0.072], ["S", "2e", 0.6598, 0.25, 0.5941], ["O", "2e", 0.3173, 0.25, 0.06], ["O", "2e", 0.3542, 0.25, 0.6256], ["O", "2e", 0.6617, 0.25, 0.4426], ["O", "2e", 0.709, 0.25, 0.9232], ["O", "4f", 0.1831, 0.5784, 0.3349], ["O", "4f", 0.2395, 0.5749, 0.8523]], "relaxed_in": "r²SCAN", "starting_structure": "a guess, made by putting other elements into another crystal's structure, and relaxing or resizing it with learned potentials"}, "values": {"refractive_index_at_long_wavelengths": 1.64, "electronic_permittivity": 2.68, "refractive_index_at_589_nm": 1.65, "refractive_index_at_589_nm_by_polarisation": {"along b": 1.63, "at 32° from a": 1.63, "at 39° from c": 1.68}, "birefringence_at_long_wavelengths": 0.051, "birefringence_at_589_nm": 0.053, "abbe_number": 77, "onset_of_direct_absorption_at_1_per_μm_eV": 8.03, "onset_above_band_gap_eV": 0.21, "onset_of_direct_absorption_at_10_per_μm_eV": 8.16, "direct_absorption_at_589_nm_per_μm": 0, "efficiency_of_an_ideal_solar_cell_0.5_μm_thick_by_direct_absorption_percent": 0.0}, "ground_state": {"method": "r²SCAN", "program": "dft", "energy_above_hull_meV_per_atom": 0, "magnetic_order": "none"}, "notes_on_the_results": {"notes": ["Every transition is moved up by 1.20 eV, which makes the least direct gap 7.94 eV, as in HSE06. The band gap in HSE06 is 7.83 eV, and without phonons nothing is absorbed between the two.", "The transition across r²SCAN's least direct gap, at Γ, is forbidden or nearly so: its Kane energy 2|p|²/m is under 0.01 eV. The first transition at that point whose mean Kane energy is 1 eV or more lies 1.52 eV higher.", "Some polarisation reaches 1 per μm at 8.02 eV, and at 8.12 eV all of them do, a spread of 0.10 eV. The first polarisation lies along a and the last along b, 90° apart.", "Up to 15 eV, the mean ε₂, smoothed by 0.1 eV, has peaks of 2.9 at 10.1 eV and 4.1 at 11.9 eV."]}, "run_times": {"this_property": ["HSE06 single point with band energies (24 atoms, 16 k-points, bands at 6 k-points): 24 s on 16 vCPUs (Intel Xeon).", "r²SCAN single point with independent-particle optics (24 atoms, 60 k-points, 30-point k-mesh for the optics, 180 bands, k·p interpolation between the k-points): 2.5 min on 4 vCPUs (Intel Xeon).", "r²SCAN single point with independent-particle optics (24 atoms, 60 k-points, 1 k-point for the optics, 61 empty bands): 56 s on 4 vCPUs (Intel Xeon).", "Together these used 20 vCPU-minutes."]}}